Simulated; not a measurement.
{"material": "amorphous SiO₂/largely crystalline HfO₂ with an oxide layer of 75% Ce and 25% Al", "family": "dipole layers between amorphous silica and largely crystalline hafnia", "design": {"dopant": "Al", "codopant": "Ce", "share": 75}, "added_cations_1e14_per_cm2": {"Al": 1.81, "Ce": 5.44}, "method": "Learned potentials made this structure. NEP89 quenched the two films, and PET-MAD relaxed them, and then, with every mass set to 25 u, melted the middle of the stack at 5000 K, held it at 3200 K for 4.5 ps, cooled it to 1400 K in 9 ps and then to 100 K, and relaxed it. r²SCAN at 500 eV (PAW, Γ point, dipole correction) then relaxed it for up to 12 steps, towards 0.12 eV/Å. Atoms tagged 0 stayed where the potentials put them, and those tagged 2 moved as one body. The undoped stacks' and crystalline oxides' values were calculated beforehand in the DFT code, with the same PAW files. A threshold shift is the vacuum step of a blank, which is the same stack with a layer of HfO₂, less this stack's.", "check_against_measurements": "This method missed its check: for six elements, differences between mean shifts were 0.32 V off, where 0.25 was allowed and predicting no change gives 0.44. That supports a large change's direction, and not its size. The other quantities are unchecked. Measured with Al alone, in other stacks: +40 mV for each 10¹⁴/cm² (Suarez-Segovia et al., IEEE Electron Device Letters), and +0.12 V for 0.56 nm of its oxide (Zheng et al., IEEE Transactions on Electron Devices, 2022). No measured shift was compared for Ce.", "limits": "There is no silicon channel, gate metal or fixed charge, and the layer was put at the interface by hand. The potentials have no explicit long-range electrostatics. PET-MAD's energies favour large dipoles more than r²SCAN's do, so it probably exaggerates differences between layers. The slab's free faces can set its gap. The melt's height is fixed by an assumed volume for each oxide, which the added thickness mostly repeats.", "note": "This is one small glass. Its step scatters from glass to glass by 0.6 to 1.2 V, depending on the layer, so only the mean of many is a prediction. A state's shares are as the DFT code divides it among the atoms, and another division would give other shares.", "zero_of_the_shifts": "The blank only adds HfO₂ to HfO₂, which should shift nothing, yet its vacuum step lies 0.26 ± 0.05 V from that of the stack with no layer, for an unknown cause. So the zero of these shifts is unsure by about that much, and those from the blank were mostly more negative than the measured ones.", "threshold_shift_of_all_cells_V": {"mean": -0.369, "standard_error": 0.062, "cells": 121, "mean_from_the_stack_with_no_layer": -0.102}, "r2SCAN": {"vacuum_step_hafnia_less_silica_eV": -1.159, "slab_gap_eV": 1.142, "highest_filled_state_shares": {"O": 0.93, "Si": 0.0, "Hf": 0.03, "Ce": 0.02, "Al": 0.01}, "lowest_empty_state_shares": {"O": 0.04, "Si": 0.0, "Hf": 0.0, "Ce": 0.96, "Al": 0.0}, "threshold_shift_V": -0.386, "largest_force_left_eV_per_angstrom": 0.06, "dopants": {"Al": {"effective_coordination_number": 4.26, "oxygen_bond_angstrom": 1.81, "share_of_its_oxygens_on_Si": 0.11, "share_of_its_oxygens_on_Hf": 0.78}, "Ce": {"effective_coordination_number": 5.0, "oxygen_bond_angstrom": 2.25, "share_of_its_oxygens_on_Si": 0.5, "share_of_its_oxygens_on_Hf": 0.38}}, "Si_O_Si_bridges": 41, "oxygens_on_one_Si": 14, "O_O_bonds": 0}, "structure_from_the_learned_potentials": {"cell_angstrom": [10.5, 10.5, 29.0], "elements": "O Si Si Si O O O Si O O O O O O O Si O O Si Si O O Si O O Si O O Si O Si O Si O Si O O O Si O O O O O Si Si O O O Si O O O O Si O O Si O O O O O Si O Si O Si Si Si O O O O O Hf O Hf O O Hf Hf Hf Hf Hf O O O Hf O O O O Hf O Hf O O O O O O O O O O O O O Hf O Hf Hf O Hf Hf O O O O Hf Hf O O O Hf O O Hf O Hf Hf Hf O O O Hf O O O O Hf O O O O Ce Ce O Al O Ce O O O Ce Al O O Ce Ce O O O O O O", "tags": "11101010011010101100010010001110100001111110111101101010100001010011101011112111111121212122222122121222122212212221111121112221112222112212212111111111111111111111111", "positions_angstrom": [[6.86, 4.851, 11.391], [6.939, 8.234, 10.183], [1.064, 8.228, 11.742], [6.634, 8.382, 7.335], [3.608, 8.802, 15.668], [3.826, 2.789, 8.649], [2.143, 1.593, 12.212], [9.465, 2.589, 8.102], [0.504, 2.255, 7.638], [5.494, 8.636, 17.607], [0.246, 8.415, 10.356], [0.215, 10.23, 7.596], [8.031, 10.275, 15.707], [9.564, 5.928, 5.915], [4.422, 0.02, 12.089], [0.152, 10.073, 5.96], [10.438, 3.489, 11.55], [6.619, 3.888, 13.911], [8.408, 1.641, 5.666], [4.251, 2.934, 7.11], [5.741, 6.997, 7.336], [4.242, 2.526, 11.235], [5.97, 5.375, 7.257], [7.142, 5.053, 6.194], [5.863, 6.991, 10.235], [5.689, 0.572, 5.928], [8.088, 7.968, 6.791], [10.138, 7.206, 8.225], [9.372, 2.35, 11.247], [1.603, 5.151, 12.536], [5.985, 5.374, 10.157], [8.391, 1.663, 7.3], [3.616, 3.493, 10.1], [6.766, 9.087, 8.777], [2.854, 0.858, 5.973], [1.548, 0.157, 5.301], [4.211, 0.313, 5.258], [1.323, 0.803, 9.823], [9.916, 7.163, 9.801], [8.817, 5.124, 13.195], [4.432, 4.906, 10.376], [10.236, 2.996, 18.123], [2.077, 3.978, 10.195], [4.683, 4.481, 6.81], [2.157, 8.188, 15.373], [5.55, 9.465, 12.628], [6.235, 10.056, 13.981], [9.121, 2.32, 9.651], [3.076, 2.492, 6.048], [7.64, 4.196, 12.667], [0.048, 5.772, 10.356], [6.43, 4.784, 8.693], [8.354, 7.428, 10.173], [9.149, 4.119, 7.706], [5.572, 4.659, 14.948], [2.651, 0.53, 7.583], [5.318, 3.473, 16.041], [9.586, 7.378, 6.692], [9.504, 0.503, 5.267], [8.792, 3.213, 5.267], [6.974, 1.133, 5.077], [1.674, 1.671, 16.375], [6.045, 9.573, 6.422], [3.762, 1.478, 12.402], [5.433, 1.809, 6.964], [8.686, 4.574, 6.212], [10.329, 8.137, 18.302], [1.104, 0.626, 11.441], [0.94, 4.663, 11.15], [1.196, 0.878, 8.217], [8.072, 2.694, 12.148], [10.424, 8.464, 5.795], [8.61, 2.717, 20.247], [3.265, 2.812, 18.162], [4.875, 5.278, 20.07], [8.628, 6.54, 18.261], [10.207, 1.326, 22.108], [3.21, 4.137, 19.774], [4.995, 7.97, 20.21], [6.645, 9.229, 11.41], [5.056, 1.553, 18.606], [10.318, 4.194, 19.838], [10.127, 9.419, 19.837], [6.812, 9.294, 19.429], [6.707, 5.105, 23.496], [4.117, 1.908, 13.911], [4.958, 9.057, 23.861], [1.456, 2.714, 20.147], [4.958, 7.689, 22.391], [6.622, 6.005, 18.461], [3.202, 3.854, 21.911], [6.707, 6.572, 22.102], [10.21, 3.854, 21.914], [10.206, 5.103, 23.499], [3.205, 1.325, 22.105], [8.441, 1.652, 18.533], [4.954, 3.808, 23.861], [1.459, 9.053, 23.862], [0.354, 4.223, 15.419], [10.206, 6.573, 22.106], [3.209, 5.603, 18.162], [1.459, 3.807, 23.873], [1.456, 0.996, 23.923], [8.457, 1.0, 23.922], [6.815, 0.483, 18.11], [8.453, 6.251, 23.92], [6.714, 3.852, 21.913], [4.958, 0.998, 23.915], [4.84, 2.722, 20.286], [4.957, 2.439, 22.39], [6.714, 9.102, 21.907], [1.457, 1.501, 18.432], [1.456, 7.688, 22.388], [1.456, 6.25, 23.92], [8.457, 7.69, 22.388], [1.525, 6.801, 18.545], [6.67, 2.93, 18.488], [10.463, 5.58, 18.332], [8.53, 5.237, 19.922], [1.492, 7.992, 20.275], [10.207, 10.35, 23.494], [3.151, 9.45, 19.89], [1.395, 0.038, 19.96], [5.055, 7.976, 13.064], [3.208, 6.574, 22.106], [6.709, 10.354, 23.492], [10.209, 9.103, 21.907], [8.412, 7.99, 20.173], [6.694, 4.357, 19.856], [7.91, 8.352, 17.578], [1.456, 2.441, 22.397], [8.459, 2.443, 22.395], [3.206, 10.35, 23.492], [8.462, 3.808, 23.872], [8.414, 0.026, 19.921], [4.828, 0.824, 16.519], [3.206, 5.102, 23.497], [6.71, 1.324, 22.103], [6.02, 6.14, 15.412], [4.958, 6.25, 23.923], [8.46, 9.057, 23.864], [4.796, 6.806, 18.588], [3.206, 9.102, 21.906], [1.572, 5.284, 20.124], [5.055, 10.472, 19.884], [1.463, 9.732, 12.127], [9.866, 9.273, 16.312], [10.494, 5.984, 14.274], [4.106, 4.782, 14.221], [9.555, 3.814, 16.567], [10.04, 0.96, 11.721], [3.625, 6.343, 12.665], [8.628, 5.304, 16.681], [8.829, 7.737, 15.099], [8.405, 2.396, 16.431], [3.124, 2.825, 15.658], [4.098, 9.676, 17.058], [2.462, 7.472, 11.378], [0.066, 7.513, 12.787], [6.685, 1.414, 15.396], [6.789, 8.18, 15.495], [1.102, 9.416, 15.148], [3.182, 0.244, 18.231], [10.166, 0.369, 18.111], [1.337, 7.241, 16.441], [2.293, 7.158, 14.135], [3.131, 8.22, 18.295]]}, "structure_after_r2SCAN": {"cell_angstrom": [10.5, 10.5, 29.0], "elements": "O Si Si Si O O O Si O O O O O O O Si O O Si Si O O Si O O Si O O Si O Si O Si O Si O O O Si O O O O O Si Si O O O Si O O O O Si O O Si O O O O O Si O Si O Si Si Si O O O O O Hf O Hf O O Hf Hf Hf Hf Hf O O O Hf O O O O Hf O Hf O O O O O O O O O O O O O Hf O Hf Hf O Hf Hf O O O O Hf Hf O O O Hf O O Hf O Hf Hf Hf O O O Hf O O O O Hf O O O O Ce Ce O Al O Ce O O O Ce Al O O Ce Ce O O O O O O", "tags": "11101010011010101100010010001110100001111110111101101010100001010011101011112111111121212122222122121222122212212221111121112221112222112212212111111111111111111111111", "positions_angstrom": [[7.01, 4.929, 11.352], [6.965, 8.267, 10.18], [1.155, 8.283, 11.607], [6.634, 8.382, 7.335], [3.795, 9.156, 15.396], [3.826, 2.789, 8.649], [2.166, 1.647, 12.25], [9.465, 2.589, 8.102], [0.504, 2.255, 7.638], [5.834, 8.855, 17.235], [0.253, 8.502, 10.28], [0.215, 10.23, 7.596], [8.259, 10.495, 15.471], [9.564, 5.928, 5.915], [4.457, 0.109, 12.126], [0.152, 10.073, 5.96], [10.545, 3.512, 11.493], [6.779, 4.091, 13.876], [8.408, 1.641, 5.666], [4.251, 2.934, 7.11], [5.741, 6.997, 7.336], [4.252, 2.55, 11.19], [5.97, 5.375, 7.257], [7.142, 5.053, 6.194], [5.886, 7.016, 10.264], [5.689, 0.572, 5.928], [8.088, 7.968, 6.791], [10.138, 7.206, 8.225], [9.454, 2.386, 11.246], [1.712, 5.224, 12.512], [6.058, 5.399, 10.155], [8.391, 1.663, 7.3], [3.646, 3.536, 10.074], [6.766, 9.087, 8.777], [2.854, 0.858, 5.973], [1.548, 0.157, 5.301], [4.211, 0.313, 5.258], [1.346, 0.875, 9.821], [9.932, 7.212, 9.798], [9.029, 5.21, 13.153], [4.516, 4.914, 10.397], [10.63, 3.276, 17.951], [2.139, 4.097, 10.155], [4.683, 4.481, 6.81], [2.384, 8.471, 15.105], [5.625, 9.575, 12.591], [6.399, 10.191, 13.876], [9.136, 2.326, 9.662], [3.076, 2.492, 6.048], [7.818, 4.323, 12.636], [0.075, 5.839, 10.381], [6.43, 4.784, 8.693], [8.372, 7.456, 10.193], [9.149, 4.119, 7.706], [5.758, 4.884, 14.924], [2.651, 0.53, 7.583], [5.487, 3.675, 15.972], [9.586, 7.378, 6.692], [9.504, 0.503, 5.267], [8.792, 3.213, 5.267], [6.974, 1.133, 5.077], [1.942, 1.867, 16.213], [6.045, 9.573, 6.422], [3.788, 1.569, 12.405], [5.433, 1.809, 6.964], [8.686, 4.574, 6.212], [10.716, 8.442, 18.067], [1.162, 0.679, 11.434], [1.005, 4.74, 11.145], [1.196, 0.878, 8.217], [8.189, 2.778, 12.195], [10.424, 8.464, 5.795], [8.987, 3.077, 20.03], [3.568, 3.099, 17.95], [5.305, 5.59, 19.816], [9.049, 6.829, 17.989], [10.633, 1.668, 21.882], [3.618, 4.45, 19.545], [5.448, 8.281, 19.94], [6.694, 9.323, 11.358], [5.428, 1.86, 18.35], [10.736, 4.526, 19.631], [10.53, 9.717, 19.623], [7.244, 9.618, 19.261], [7.133, 5.448, 23.27], [4.169, 2.142, 13.854], [5.384, 9.4, 23.634], [1.854, 3.048, 19.957], [5.385, 8.031, 22.164], [7.062, 6.262, 18.159], [3.629, 4.197, 21.684], [7.133, 6.915, 21.876], [10.636, 4.197, 21.687], [10.633, 5.446, 23.273], [3.631, 1.668, 21.879], [8.821, 1.952, 18.357], [5.38, 4.15, 23.635], [1.886, 9.396, 23.636], [0.915, 4.325, 15.302], [10.632, 6.916, 21.88], [3.619, 5.906, 17.93], [1.885, 4.149, 23.647], [1.882, 1.339, 23.697], [8.883, 1.342, 23.696], [7.215, 0.782, 17.905], [8.879, 6.594, 23.694], [7.14, 4.195, 21.687], [5.384, 1.34, 23.689], [5.246, 3.035, 20.029], [5.384, 2.781, 22.163], [7.14, 9.444, 21.681], [1.853, 1.789, 18.274], [1.882, 8.031, 22.161], [1.882, 6.593, 23.694], [8.884, 8.033, 22.162], [1.936, 7.114, 18.324], [7.076, 3.23, 18.239], [10.879, 5.894, 18.119], [8.942, 5.574, 19.65], [1.909, 8.317, 20.036], [10.633, 10.693, 23.267], [3.569, 9.757, 19.664], [1.813, 0.347, 19.766], [5.158, 8.077, 13.008], [3.635, 6.917, 21.88], [7.135, 10.696, 23.266], [10.635, 9.445, 21.68], [8.851, 8.306, 19.97], [7.118, 4.65, 19.616], [8.25, 8.702, 17.49], [1.882, 2.784, 22.17], [8.885, 2.785, 22.168], [3.632, 10.692, 23.266], [8.888, 4.151, 23.645], [8.816, 0.355, 19.754], [5.274, 0.962, 16.307], [3.632, 5.445, 23.271], [7.137, 1.667, 21.876], [6.259, 6.344, 15.394], [5.385, 6.593, 23.697], [8.886, 9.399, 23.637], [5.231, 7.073, 18.332], [3.632, 9.444, 21.679], [1.996, 5.617, 19.901], [5.442, 10.788, 19.63], [1.599, 9.763, 12.014], [10.154, 9.663, 16.15], [10.638, 6.224, 14.274], [4.294, 5.06, 14.188], [10.023, 3.955, 16.354], [10.099, 0.994, 11.756], [3.74, 6.472, 12.473], [9.201, 5.525, 16.349], [9.148, 7.952, 15.119], [8.833, 2.596, 16.213], [3.114, 3.279, 15.429], [4.394, 9.901, 16.818], [2.496, 7.48, 11.152], [0.153, 7.605, 12.677], [6.958, 1.677, 15.238], [7.06, 8.436, 15.348], [1.28, 9.651, 14.858], [3.564, 0.54, 17.997], [10.534, 0.652, 17.944], [1.677, 7.503, 16.221], [2.453, 7.43, 13.875], [3.55, 8.532, 18.049]]}, "run_times": ["melt and quench of 2 cells with the learned potential PET-MAD, 64 runs (167 atoms): 2,063 to 5,557 s each on 4 vCPUs (AMD EPYC, Intel Xeon).", "r²SCAN relaxation, 128 runs (167 atoms): 404 to 10,695 s each on 16 vCPUs (AMD EPYC, Intel Xeon).", "HSE06 single point, 3 runs (167 atoms): 471 to 1,102 s each on 16 vCPUs (AMD EPYC, Intel Xeon)."]}